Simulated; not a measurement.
{"formula": "Ag2Al2SeS3", "space_group": "C2", "property": "point defect", "of": {"defect": "N on Se's site"}, "method": {"name": "r²SCAN supercell at one k-point, searched from several starting structures in PBEsol, corrected for its size, and set against HSE06's band edges", "program": "VASP 6.6.1, with our DFT code for the band edges and the permittivity, and pydefect 0.10.1 for the correction", "known_error": "Twenty-four acceptors' levels were 0.26 eV from measured ones on average, and mostly too deep; formation energies were 0.5 eV off for Schottky and Frenkel pairs, nearly all in halides, and a like calculation of neutral oxygen vacancies was 0.8 eV off."}, "notes": ["Charges from +1 to −1 were calculated, in a supercell of 48 atoms whose images lie 10.5 Å apart. There, at one mean-value k-point, away from Γ, VASP relaxed six defect structures with PBEsol, and then, with r²SCAN, the best at each charge that the defect held. A relaxation stops, often at its first step in the second functional, once it is predicted to gain under 4 meV more in the first or 8 meV in the second, and that gain is counted. One that runs out of steps may have up to 50 meV left. The size correction (after Kumagai and Oba) uses a static permittivity of 7.7 to 8.0 by axis.", "Only the nearest neighbours are listed, so longer bonds may be left out.", "The remaining notes are on the crystal's structure and ground state.", "r²SCAN puts Cu's and Ag's filled d levels too high, so such a compound's gap is typically 0.6 to 1.1 eV too narrow, and can close."], "caution": "Some of these results are doubtful; see the notes after them.", "values": {"stable_charges": null, "transition_levels": null, "formation_energy_with_fermi_level_at_valence_band_top_eV": null, "formation_energy_with_fermi_level_in_mid_gap_eV": null}, "structure": {"cell": {"a": 11.923, "b": 5.751, "c": 5.847, "beta": 118.53}, "sites": [["Ag", "4c", 0.1339, 0, 0.871], ["Al", "4c", 0.127, 0.5177, 0.3822], ["Se", "2a", 0, 0.2957, 0], ["S", "2b", 0, 0.7198, 0.5], ["S", "4c", 0.2508, 0.267, 0.7026]], "relaxed_in": "r²SCAN", "starting_structure": "a calculated one from the Open Quantum Materials Database"}, "ground_state": {"method": "r²SCAN", "program": "our DFT code", "energy_above_hull_meV_per_atom": 3, "magnetic_order": "none"}, "notes_on_the_results": {"notes": ["The band edges are HSE06's, by our DFT code, 2.9 eV apart. Aligned by the mean electrostatic potential, HSE06's valence-band top lies 0.52 eV below r²SCAN's, and its conduction-band bottom 0.11 eV above r²SCAN's, whose gap is 2.29 eV with the supercell's settings. Unless it is said below, a deep level stays put while those edges move, so its depth changes by that edge's shift.", "The defect's levels aren't settled, since at a charge of +1 the whole cell rearranged. Started from the same rearrangement, the perfect supercell gains nothing that matters in PBEsol, so the rearrangement is the defect's own, and reaches too far for this cell.", "The study goes on without counting those runs of the defect, so none of the numbers below is settled. That leaves no calculated state at a charge of +1, though one there may be stable. It may lie far lower, so any formation energy below may be far too high, and any charge beyond those that were calculated is a guess. As the Fermi level rises through the gap, the defect's charge goes from 0 to −1. (0/−1) lies 0.78 eV above the valence-band top and 2.13 eV below the conduction-band bottom: its hole traps itself on and around one N (one with 2 Ag and 2 Al neighbours). That comes from the closed shell's own orbital, counted from the band edge, which avoids the self-interaction that spreads such a carrier. This level moves with that edge, so HSE06's shift is no part of its depth. In our tests a carrier that spreads this far over its neighbours came out 0.2 to 0.3 eV too deep in a cell of the usual size.", "At a charge of −1, it has 2 Al at 1.80 Å and 2 Ag at 2.28 Å, where Se had 2 Al at 2.38 Å and 2 Ag at 2.68 Å, and lies 0.4 Å off the site. At a charge of 0 the defect has the trapped hole. 29% of its orbital is on one N, with 50% in all on two Ag nearby. The N's 2 bonds to Al, of 1.80 Å, lengthen by 0.07 Å, and its 2 bonds to Ag, of 2.28 Å, shorten by 0.04 Å.", "Formation energy, not settled: 2.15 eV with the Fermi level in mid-gap (2.83 eV at the valence-band top and 0.69 eV at the conduction-band bottom), under the conditions of growth that favour the defect most, with chemical potentials, counted from the elements at 0 K, of −1.03 eV for N and −0.35 eV for Se, in equilibrium with N₂ gas at 1000 K and 1 bar, solid AgAlS₂ from the Materials Project, solid AlN from the Materials Project and solid Ag₉AlSe₆ from the Materials Project. These energies put the crystal 3 meV per atom above its competing phases of other formulas, which is within the functional's error, so it is taken as level with them, which narrows the chemical potentials' range or fixes them.", "At a charge of 0 the defect can capture an electron from the conduction-band bottom, which frees 2.13 eV. Its luminescence isn't settled, since its levels aren't, so these numbers are only for information. The atoms then move, by 2.7 amu^½ Å in mass-weighted distance, and give 0.29 eV to phonons, so the emission peaks at 1.85 eV. Of that relaxation, 0.10 eV is the correction for the cell's size, mostly for the ions' polarisation beyond it. The motion and its forces are only those within the cell. By the forces that set off that motion, the phonons' mean energy is 55 meV, and so the Huang–Rhys factor is 5.2. That makes the band 0.30 eV wide at half its height in the cold, and 0.33 eV at 300 K. The two states' parabolas cross 3.0 eV up, which is the classical barrier to capture without light. Any error in HSE06's gap passes into these energies.", "At a charge of +1 at least one starting structure didn't settle, or rearranged the whole cell, and is left out.", "These further numbers aren't settled. A state at a charge of +1 isn't counted, since the whole cell rearranged. If it is counted, then by r²SCAN's own states, at +1, 0 and −1, without the trapped one, the uncounted state at a charge of +1 misses being stable by 0.18 eV."]}, "run_times": {"this_property": ["Our DFT code, r²SCAN single point (8 atoms, 60 k-points): 9 s on 4 vCPUs (AMD EPYC).", "Our DFT code, HSE06 single point with band energies (8 atoms, 60 k-points, bands at 3 k-points): 57 s on 16 vCPUs (AMD EPYC).", "Our DFT code, r²SCAN single point with band energies (8 atoms, 5×5×5 k-mesh, bands at 4 k-points): 13 s on 4 vCPUs (AMD EPYC).", "Our DFT code, r²SCAN DFPT Γ-point phonons, permittivity and Born charges with their ground state (8 atoms, 96 k-points, further k-points of its own for the field's response): 37 s on 16 vCPUs (AMD EPYC).", "pydefect, finite-size charge corrections, 11 runs: 2 s each on 4 vCPUs (AMD EPYC), summing to 22 s.", "Its runs, timed or not, include those on the perfect crystal, and any on an element, but not those behind its hull of competing phases."]}}